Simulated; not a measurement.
{"formula": "Ni5AuGa4", "space_group": "P4/mmm", "property": "Mössbauer parameters", "of": {"nucleus": "197Au"}, "method": {"name": "r²SCAN", "program": "dft", "known_error": "Those of linear gold(I) were 11 to 38% too small, and those of square-planar gold(III) up to 1.9 mm/s off, most of all where the measured one is near zero."}, "notes": ["Spin–orbit coupling is left out, which can move the gradients at and beside Au. In our tests it moved some heavy elements' by next to nothing, and Bi's in Bi₂Se₃ by over half."], "structure": {"cell": {"a": 2.881, "c": 14.835}, "sites": [["Ni", "1a", 0, 0, 0], ["Ni", "2g", 0, 0, 0.1928], ["Ni", "2g", 0, 0, 0.3808], ["Au", "1d", 0.5, 0.5, 0.5], ["Ga", "2h", 0.5, 0.5, 0.0968], ["Ga", "2h", 0.5, 0.5, 0.2919]], "relaxed_in": "r²SCAN", "starting_structure": "a calculated one from the Alexandria database"}, "values": {"sites": {"Au": {"isomer_shift_mm_per_s": null, "quadrupole_splitting_mm_per_s": 0.25, "Vzz_1e21_V_per_m2": 2.37, "asymmetry": 0, "Vzz_axis": "along c"}}}, "ground_state": {"method": "r²SCAN", "program": "dft", "energy_above_hull_meV_per_atom": 54, "magnetic_order": "none"}, "notes_on_the_results": {"notes": ["The parameters are for atoms at rest. Velocities are for the γ ray of 77.3 keV. The splitting has the sign of eQVzz, for the ground level's tabulated quadrupole moment Q of +547 mb (Stone, IAEA, INDC(NDS)-0833, 2021).", "At Au the isomer shift comes out as +1.23 mm/s.", "By Löwdin's projections in the DFT code, Au's d orbitals hold 9.70 electrons, and dxy + dx²−y² − (dxz + dyz)/2 − dz² is +0.03, with z along the axis of Vzz. These counts move charge from anions to cations, so they compare only between sites with like neighbours, and to about 0.03 electron. A positive imbalance makes Vzz more positive, but uneven p orbitals, which aren't counted, often outweigh it.", "The isomer shift is against a source in Pt, from the density at the nucleus by a straight line that is fitted to the measured shifts of 12 sites. It misses those by nearly a fifth of their range, so the shift isn't given as a value."]}, "run_times": {"this_property": ["r²SCAN single point with electric field gradients (10 atoms, 3,136 k-points): 1.9 min on 4 vCPUs (Intel Xeon).", "r²SCAN single point with electric field gradients on a coarser k-mesh as a check (10 atoms, 1,452 k-points): 55 s on 4 vCPUs (Intel Xeon).", "r²SCAN single point (10 atoms, 864 k-points): 61 s on 4 vCPUs (Intel Xeon).", "Together these used 16 vCPU-minutes."]}}